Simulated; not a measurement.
{"formula": "BaAgP3O9", "space_group": "P2_12_12_1", "property": "point defect", "of": {"defect": "N on O's site", "site": ["O", "4a", 0.0766, 0.4021, 0.7732]}, "method": {"name": "HSE06 supercell at one k-point, with the atoms held where r²SCAN left them after a search in PBEsol, and corrected for its size", "program": "VASP 6.6.1, with our DFT code for the band gap and the permittivities, and pydefect 0.10.1 for the correction", "known_error": "Only two deep acceptors' levels were checked, which were 0.06 and 0.13 eV deeper than measured; it binds localised holes less deeply than our study in r²SCAN, by up to 2 eV in the widest gaps."}, "notes": ["Only the nearest neighbours are listed, so longer bonds may be left out.", "The remaining notes are on the crystal's structure and ground state.", "r²SCAN puts Cu's and Ag's filled d levels too high, so such a compound's gap is typically 0.8 to 1.5 eV too narrow, and can close."], "caution": "Some of these results are doubtful; see the notes after them.", "values": {"host_band_gap_eV": 5.13, "stable_charges": [0, -1], "further_charges_may_be_stable": true, "transition_levels": [{"charges": "0/-1", "above_valence_band_eV": 0.91, "below_conduction_band_eV": 4.21}]}, "structure": {"cell": {"a": 5.91, "b": 11.113, "c": 12.358}, "sites": [["Ag", "4a", 0.1029, 0.0166, 0.3665], ["Ba", "4a", 0.0958, 0.3904, 0.4187], ["P", "4a", 0.0896, 0.2956, 0.6854], ["P", "4a", 0.1055, 0.6537, 0.6432], ["P", "4a", 0.1113, 0.9138, 0.6317], ["O", "4a", -0.0075, 0.0627, 0.9308], ["O", "4a", 0.0139, 1.001, 0.5526], ["O", "4a", 0.0837, 0.1797, 0.763], ["O", "4a", 0.0766, 0.4021, 0.7732], ["O", "4a", 0.1062, 0.7815, 0.5806], ["O", "4a", 0.1154, 0.7979, 0.886], ["O", "4a", 0.1633, 0.0587, 0.1796], ["O", "4a", 0.1733, 0.3673, 0.1978], ["O", "4a", 0.1886, 0.6994, 0.1287]], "relaxed_in": "r²SCAN", "starting_structure": "a measured one from the Crystallography Open Database"}, "ground_state": {"method": "r²SCAN", "program": "our DFT code", "energy_above_hull_meV_per_atom": 0, "magnetic_order": "none"}, "notes_on_the_results": {"notes": ["Charges from +1 to −1 were calculated, in a supercell of 112 atoms whose images lie 11.8 Å apart. There, at one mean-value k-point, away from Γ, VASP relaxed eleven defect structures with PBEsol, and then, with r²SCAN, the best at each charge that the defect held. A relaxation stops, often at its first step in the second functional, once it is predicted to gain under 4 meV more in the first or 8 meV in the second, and that gain is counted. One that runs out of steps may have up to 50 meV left. The size correction (after Kumagai and Oba) uses a static permittivity of 6.3 to 7.2 by axis. Of three sites it is on the one that is lowest at a charge of −1, by 1.20 and 1.26 eV in PBEsol. Its other charges were started only there, and on another site its levels may differ. Of the nine sites that O has, only three were calculated.", "VASP then ran HSE06 on two of the defect's structures and on the perfect cell, with the atoms held. Those are the states that were stable in r²SCAN or might become so, and the hybrid hasn't tested any other charge. The valence-band top is the perfect cell's highest level, moved by r²SCAN's step from its k-point to the true top, and the gap of 5.1 eV is HSE06's by our DFT code.", "As the Fermi level rises through the gap, the defect's charge goes from 0 to −1. (0/−1) lies 0.91 eV above the valence-band top and 4.21 eV below the conduction-band bottom. No positive state was found to be stable in the gap (but no starting structure put a second hole into the first one's distortion).", "Counting from the valence-band top, the study from r²SCAN's energies, in the same gap, has (0/−1) at 2.05 eV. That study's energy at a charge of 0 isn't plain r²SCAN's, whose self-interaction tends to spread a carrier. The trapped hole's energy is taken from its orbital, as calculated in the same structure without that carrier.", "At a charge of −1, it has 2 P at 1.59 Å, where O had 2 P at 1.61 Å. At a charge of 0, with one unpaired electron and 59% of the atoms' spin on one Ag, it has 2 P at 1.59 Å, where O had 2 P at 1.61 Å.", "With self-interaction taken out, the study in r²SCAN traps a hole 2.05 eV from the valence-band top, at a charge of 0. Methods can differ by half an eV or more on such a carrier, even on one structure.", "HSE06 often makes so wide a gap too narrow, by a few tenths of an eV or, in the widest, by over 2 eV, so levels may lie further from one edge or both than is given, and one just inside the true gap may be missed."]}, "run_times": {"this_property": ["Our DFT code, r²SCAN single point (56 atoms, 12 k-points): 60 s on 4 vCPUs (AMD EPYC).", "Our DFT code, HSE06 single point with band energies (56 atoms, 8 k-points, bands at 1 k-point): 4.8 min on 32 vCPUs (AMD EPYC).", "Our DFT code, r²SCAN single point with band energies (56 atoms, 45 k-points, bands at 4 k-points): 41 s on 16 vCPUs (AMD EPYC).", "Our DFT code, r²SCAN DFPT Γ-point phonons, permittivity and Born charges with their ground state (56 atoms, 12 k-points, further k-points of its own for the field's response): 6.8 min on 16 vCPUs (AMD EPYC).", "pydefect, finite-size charge corrections, 18 runs: 2 to 3 s each on 4 vCPUs, summing to 50 s.", "Its runs, timed or not, include those on the perfect crystal, and the semilocal search for the defect's structures."]}}